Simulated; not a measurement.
{"formula": "BaY2F8", "space_group": "C2/m", "property": "large polarons", "method": {"name": "r²SCAN, by Fröhlich's model and Feynman's solution of it, from the band masses, the Born charges and the vibrations at Γ", "program": "dft", "known_error": "In our tests on six simple semiconductors and halides, the electrons' coupling lay within 20% of the value that follows from measurements in five (listed by Devreese, arXiv:cond-mat/0004497) and was half of it in CuCl (whose measured phonon we took from memory), and holes, edges of d or f bands and compounds of Pb, Bi or Po weren't tested."}, "notes": ["Masses are in electron masses, at the polar phonons' energy from each band edge, and α is the Fröhlich coupling. The model leaves out short-range forces, which can trap a carrier whatever its α.", "Here k is in the reciprocal vectors of the cell that is given.", "The remaining notes are on the crystal's structure and ground state.", "The gap of a halide in r²SCAN is typically 25 to 35% too narrow, by our tests."], "values": {"electron_frohlich_coupling": 5.82, "electron_polaron_binding_meV": null, "electron_polaron_mass_m_e": null, "hole_frohlich_coupling": 14.1, "hole_polaron_binding_meV": null, "hole_polaron_mass_m_e": null, "mean_longitudinal_polar_phonon_meV": 47}, "structure": {"cell": {"a": 6.979, "b": 10.497, "c": 4.267, "beta": 99.88}, "sites": [["Ba", "2a", 0, 0, 0], ["Y", "4h", 0, 0.3239, 0.5], ["F", "4g", 0, 0.2587, 0], ["F", "4i", 0.3913, 0, 0.2216], ["F", "8j", 0.1873, 0.1398, 0.5629]], "relaxed_in": "r²SCAN", "starting_structure": "a calculated one from the Materials Project"}, "ground_state": {"method": "r²SCAN", "program": "dft", "energy_above_hull_meV_per_atom": 0, "magnetic_order": "none"}, "notes_on_the_results": {"notes": ["ε∞ is 2.45 and ε₀ is 10.0, and 1/ε∞ − 1/ε₀, as a mean over directions, is 0.308. The longitudinal polar modes that screen most lie between 19 and 62 meV. One mean stands for them only roughly.", "Electrons, at Γ: the conductivity mass is 1.2, and α uses ⟨√m⟩² = 1.2. Summed over the polar modes, α is 5.82, and with a mean phonon of 47 meV the length √(ħ/2mω) is 8.2 Å. The polaron is bound by 307 meV, and its mass is 7.7. The polaron's binding and mass count as no value, since so strongly coupled a carrier may well trap itself and hop, which a large polaron's model doesn't describe.", "Holes, at the zone-boundary point k = (0, 1, 0.5): the conductivity mass is 6.7, and α uses ⟨√m⟩² = 6.9. Summed over the polar modes, α is 14.07, and with a mean phonon of 47 meV the length √(ħ/2mω) is 3.4 Å. The polaron is bound by 1130 meV, and its mass is 4400. The polaron's binding and mass count as no value, since so strongly coupled a carrier may well trap itself and hop, which a large polaron's model doesn't describe. Another valley at the zone-boundary point k = (0, 1, 0), 0.07 eV further from the gap, is left out."]}, "run_times": {"this_property": ["r²SCAN DFPT Γ-point phonons, permittivity and Born charges with their ground state (11 atoms, 72 k-points, further k-points of its own for the field's response): 19 s on 16 vCPUs (AMD EPYC).", "r²SCAN single point with band energies, 7 runs (11 atoms, 72 k-points): from 7 s (bands at 5 k-points) to 20 s (bands at 105 k-points) on 4 vCPUs (AMD EPYC), summing to 83 s.", "Together these used 11 vCPU-minutes."]}}